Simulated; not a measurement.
{"formula": "KBrF2", "space_group": "R-3m", "property": "relaxed structure and formation energy", "method": {"name": "r²SCAN", "program": "dft", "known_error": "On oxides and halides in our tests, it missed measured formation enthalpies by 0.07 eV per atom and volumes by 1% on average. Its competing phases and elements may have used any of our builds. Put on one zero, their energies agreed within 0.13 meV per atom in nine of ten, but about one magnetic run in fifty ended in another state."}, "notes": ["The hull is built from a list of measured and predicted phases of these elements, in the same method. Most of those were relaxed by a learned potential and then loosely by DFT, which in a few left the potential's cell as it was.", "The formation energy is relative to bcc K, solid Br₂ and F₂ molecules.", "Our list of phases has no other structure of this formula, so none was compared.", "The gap of a halide in r²SCAN is typically 25 to 35% too narrow, by our tests."], "values": {"formation_energy_eV_per_atom": -1.873, "energy_above_hull_meV_per_atom": 0, "cohesive_energy_eV_per_atom": 2.86, "band_gap_eV": 3.11, "gap_is_direct": false, "least_direct_gap_eV": 3.21, "density_g_per_cm3": 2.73, "volume_Å3_per_atom": 23.88, "magnetic_order": "none", "dimensions_of_bonding": 3, "is_polar": false, "nearest_neighbours_Å": {"Br–F": 1.98, "K–F": 2.68}, "neighbours": {"K": "6 F at 2.68 Å", "Br": "2 F at 1.98 Å (180° apart)", "F": "1 Br at 1.98 Å and 3 K at 2.68 Å"}, "lowest_mixture_of_other_formulas": [{"formula": "KBrF", "space_group": "I4/mmm", "share_of_atoms": 0.5, "formation_energy_eV_per_atom": -1.962, "structure_is_by_analogy": true}, {"formula": "KBrF4", "space_group": "I4/mcm", "share_of_atoms": 0.5, "formation_energy_eV_per_atom": -1.744, "structure_is_from": "the Materials Project"}], "energy_above_that_mixture_meV_per_atom": -20}, "structure": {"cell": {"a": 4.322, "c": 17.709}, "sites": [["K", "3a", 0, 0, 0], ["Br", "3b", 0, 0, 0.5], ["F", "6c", 0, 0, 0.3882]], "relaxed_in": "r²SCAN", "before_relaxation": {"source": "a calculated one from the Open Quantum Materials Database", "space_group": "R-3m", "cell": {"a": 4.101, "c": 18.169}, "sites": [["K", "3a", 0, 0, 0], ["Br", "3b", 0, 0, 0.5], ["F", "6c", 0, 0, 0.3906]]}}, "notes_on_the_results": {"notes": ["DFT reaches this structure both by itself and after a learned potential has taken the relaxation's first steps. No distortion of lower symmetry was looked for, except any that an order of spins or orbitals brings, so the crystal may be unstable against one.", "The relaxed crystal is itself among the listed phases, one from OQMD.", "No moments survive from a start with parallel spins.", "The band gap is indirect, from Γ to the zone-boundary point k = (0, 0, 1.5). The least direct gap lies at the zone-boundary point k = (0, 0, 1.5). Here k is in the reciprocal axes of the conventional cell."]}, "run_times": {"relaxation_and_ground_state": ["The learned potential PET-MAD, first guess at the structure, which DFT may not use (4 atoms): 12 s on 4 vCPUs (AMD EPYC).", "r²SCAN single point, 3 runs (4 atoms): from 5 s (108 k-points, spin-polarised) to 5 s (500 k-points) on 4 vCPUs (Intel Xeon), summing to 15 s.", "r²SCAN relaxation, 2 runs (4 atoms, 108 k-points, 5 steps): 5 to 7 s each on 4 vCPUs (Intel Xeon).", "r²SCAN single point with band energies, 3 runs (4 atoms, 108 k-points): from 4 s (bands at 19 k-points) to 5 s (bands at 91 k-points) on 4 vCPUs (Intel Xeon), summing to 13 s.", "Together these used 3.5 vCPU-minutes."]}}